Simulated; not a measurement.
{"formula": "C18H12FeN5O3", "space_group": "P2_1", "property": "electric field gradients and quadrupole couplings", "method": {"name": "r²SCAN+rVV10", "program": "dft", "known_error": "In our tests on 74 crystals, none a known magnet or with a U, 83 quadrupole couplings lay typically 10% from the measured ones, but small ones can be far off, and in four salts with nearly degenerate d orbitals Fe's Mössbauer splittings were mostly 1.6 to 3 times too large."}, "notes": ["The gradients are for atoms at rest. Vzz is the tensor's principal value of largest size. A coupling is the size of eQVzz/h, for the isotope's tabulated quadrupole moment Q (Stone, IAEA, INDC(NDS)-0833, 2021). A site's number counts its element's sites in the structure's order.", "The gradients are those of the magnetic state, whose order, uneven filling of the orbitals or slight distortion can give a site a gradient or an asymmetry that the structure's symmetry forbids. Where it makes a site's atoms differ, the largest is given. An NQR line leaves out the hyperfine field of that order, which would split it.", "Our tests had no ²H, and no ¹⁴N in a molecule. Where water or a CH₃, NH₃ or NH₄ group turns, a measured coupling is an average, and can be far smaller.", "The remaining notes are on the crystal's structure and ground state.", "Without a U, the gap in r²SCAN+rVV10 of a compound with moments on an open d shell can be several times too narrow.", "r²SCAN+rVV10 can choose the wrong magnetic order, or give one to a crystal that really has none."], "caution": "Some of these results are doubtful; see the notes after them.", "structure": {"cell": {"a": 6.842, "b": 12.518, "c": 8.927, "beta": 95.46}, "sites": [["Fe", "2a", 0.1689, -0.0007, 0.015], ["C", "2a", -0.0038, 0.1367, 0.7502], ["C", "2a", 0.0398, 0.5731, 0.5035], ["C", "2a", 0.0338, 0.9755, 0.5498], ["C", "2a", 0.0595, 0.6546, 0.401], ["C", "2a", 0.0891, 0.9641, 0.7021], ["C", "2a", 0.1651, 0.8606, 0.7664], ["C", "2a", 0.216, 0.2367, 0.0882], ["C", "2a", 0.2769, 0.3206, 0.183], ["C", "2a", 0.3016, 0.7901, 0.0093], ["C", "2a", 0.3178, 0.6819, 0.976], ["C", "2a", 0.3527, 0.1136, 0.2591], ["C", "2a", 0.3768, 0.8296, 0.1522], ["C", "2a", 0.3766, 0.299, 0.3222], ["C", "2a", 0.4107, 0.6139, 0.0839], ["C", "2a", 0.4064, 0.9996, 0.2885], ["C", "2a", 0.4167, 0.193, 0.3593], ["C", "2a", 0.4752, 0.761, 0.2569], ["C", "2a", 0.4901, 0.653, 0.2223], ["O", "2a", 0.1045, 0.4124, 0.8232], ["O", "2a", 0.1759, 0.7803, 0.6881], ["O", "2a", 0.5012, 0.9711, 0.4059], ["N", "2a", 0.0382, 0.4727, 0.9068], ["N", "2a", 0.0732, 0.0442, 0.8022], ["N", "2a", 0.2167, 0.8703, 0.9161], ["N", "2a", 0.2499, 0.1347, 0.1253], ["N", "2a", 0.3422, 0.9385, 0.1683], ["H", "2a", 0.0264, 0.6979, 0.168], ["H", "2a", 0.0486, 0.9077, 0.4765], ["H", "2a", 0.0844, 0.5859, 0.6218], ["H", "2a", 0.12, 0.7309, 0.4384], ["H", "2a", 0.1405, 0.2524, -0.0212], ["H", "2a", 0.2447, 0.4017, 0.1466], ["H", "2a", 0.2595, 0.6526, 0.8671], ["H", "2a", 0.4224, 0.5296, 0.0578], ["H", "2a", 0.4252, 0.363, 0.3988], ["H", "2a", 0.4382, 0.099, 0.6947], ["H", "2a", 0.4623, 0.2932, 0.6371], ["H", "2a", 0.5021, 0.1695, 0.4623]], "relaxed_in": "r²SCAN+rVV10", "starting_structure": "a measured one from the Crystallography Open Database"}, "values": {"sites": {"Fe": {"Vzz_1e21_V_per_m2": 9.35, "asymmetry": 0.16}, "C1": {"Vzz_1e21_V_per_m2": 2.97, "asymmetry": 0.92}, "C2": {"Vzz_1e21_V_per_m2": 4.14, "asymmetry": 0.02}, "C3": {"Vzz_1e21_V_per_m2": 3.23, "asymmetry": 0.11}, "C4": {"Vzz_1e21_V_per_m2": 3.35, "asymmetry": 0.13}, "C5": {"Vzz_1e21_V_per_m2": -2.5, "asymmetry": 0.89}, "C6": {"Vzz_1e21_V_per_m2": 2.85, "asymmetry": 0.39}, "C7": {"Vzz_1e21_V_per_m2": 2.89, "asymmetry": 0.91}, "C8": {"Vzz_1e21_V_per_m2": 2.99, "asymmetry": 0.13}, "C9": {"Vzz_1e21_V_per_m2": -2.52, "asymmetry": 0.17}, "C10": {"Vzz_1e21_V_per_m2": 2.53, "asymmetry": 0.29}, "C11": {"Vzz_1e21_V_per_m2": -2.52, "asymmetry": 0.86}, "C12": {"Vzz_1e21_V_per_m2": -2.59, "asymmetry": 0.23}, "C13": {"Vzz_1e21_V_per_m2": 4.18, "asymmetry": 0.1}, "C14": {"Vzz_1e21_V_per_m2": 2.51, "asymmetry": 0.23}, "C15": {"Vzz_1e21_V_per_m2": 2.85, "asymmetry": 0.4}, "C16": {"Vzz_1e21_V_per_m2": 3.37, "asymmetry": 0.1}, "C17": {"Vzz_1e21_V_per_m2": 2.57, "asymmetry": 0.31}, "C18": {"Vzz_1e21_V_per_m2": 2.69, "asymmetry": 0.14}, "O1": {"Vzz_1e21_V_per_m2": 9.49, "asymmetry": 0.74, "isotope": "17O", "quadrupole_coupling_size_MHz": 5.87, "highest_NQR_line_MHz": 1.62}, "O2": {"Vzz_1e21_V_per_m2": -14.7, "asymmetry": 0.22, "isotope": "17O", "quadrupole_coupling_size_MHz": 9.1, "highest_NQR_line_MHz": 2.7}, "O3": {"Vzz_1e21_V_per_m2": -15.0, "asymmetry": 0.19, "isotope": "17O", "quadrupole_coupling_size_MHz": 9.27, "highest_NQR_line_MHz": 2.76}, "N1": {"Vzz_1e21_V_per_m2": -3.18, "asymmetry": 0.92, "Vzz_axis": "at 41° to its shortest bond (to O)", "isotope": "14N", "quadrupole_coupling_size_MHz": 1.57, "highest_NQR_line_MHz": 1.54}, "N2": {"Vzz_1e21_V_per_m2": -5.28, "asymmetry": 0.06, "Vzz_axis": "at 57° to its shortest bond (to C)", "isotope": "14N", "quadrupole_coupling_size_MHz": 2.61, "highest_NQR_line_MHz": 2.0}, "N3": {"Vzz_1e21_V_per_m2": 4.55, "asymmetry": 0.44, "Vzz_axis": "at 32° to its shortest bond (to C)", "isotope": "14N", "quadrupole_coupling_size_MHz": 2.25, "highest_NQR_line_MHz": 1.94}, "N4": {"Vzz_1e21_V_per_m2": -5.13, "asymmetry": 0.06, "Vzz_axis": "at 58° to its shortest bond (to C)", "isotope": "14N", "quadrupole_coupling_size_MHz": 2.53, "highest_NQR_line_MHz": 1.94}, "N5": {"Vzz_1e21_V_per_m2": 4.53, "asymmetry": 0.41, "Vzz_axis": "at 31° to its shortest bond (to C)", "isotope": "14N", "quadrupole_coupling_size_MHz": 2.24, "highest_NQR_line_MHz": 1.91}, "H1": {"Vzz_1e21_V_per_m2": 2.89, "asymmetry": 0.08, "isotope": "2H", "quadrupole_coupling_size_MHz": 0.2, "highest_NQR_line_MHz": 0.154}, "H2": {"Vzz_1e21_V_per_m2": 2.9, "asymmetry": 0.04, "isotope": "2H", "quadrupole_coupling_size_MHz": 0.2, "highest_NQR_line_MHz": 0.152}, "H3": {"Vzz_1e21_V_per_m2": 2.88, "asymmetry": 0.03, "isotope": "2H", "quadrupole_coupling_size_MHz": 0.199, "highest_NQR_line_MHz": 0.15}, "H4": {"Vzz_1e21_V_per_m2": 2.86, "asymmetry": 0.04, "isotope": "2H", "quadrupole_coupling_size_MHz": 0.198, "highest_NQR_line_MHz": 0.15}, "H5": {"Vzz_1e21_V_per_m2": 2.92, "asymmetry": 0.09, "isotope": "2H", "quadrupole_coupling_size_MHz": 0.202, "highest_NQR_line_MHz": 0.156}, "H6": {"Vzz_1e21_V_per_m2": 2.87, "asymmetry": 0.05, "isotope": "2H", "quadrupole_coupling_size_MHz": 0.198, "highest_NQR_line_MHz": 0.151}, "H7": {"Vzz_1e21_V_per_m2": 2.93, "asymmetry": 0.05, "isotope": "2H", "quadrupole_coupling_size_MHz": 0.202, "highest_NQR_line_MHz": 0.154}, "H8": {"Vzz_1e21_V_per_m2": 2.89, "asymmetry": 0.06, "isotope": "2H", "quadrupole_coupling_size_MHz": 0.199, "highest_NQR_line_MHz": 0.153}, "H9": {"Vzz_1e21_V_per_m2": 2.67, "asymmetry": 0.05, "isotope": "2H", "quadrupole_coupling_size_MHz": 0.185, "highest_NQR_line_MHz": 0.141}, "H10": {"Vzz_1e21_V_per_m2": 2.86, "asymmetry": 0.07, "isotope": "2H", "quadrupole_coupling_size_MHz": 0.197, "highest_NQR_line_MHz": 0.152}, "H11": {"Vzz_1e21_V_per_m2": 2.94, "asymmetry": 0.05, "isotope": "2H", "quadrupole_coupling_size_MHz": 0.203, "highest_NQR_line_MHz": 0.155}, "H12": {"Vzz_1e21_V_per_m2": 2.87, "asymmetry": 0.04, "isotope": "2H", "quadrupole_coupling_size_MHz": 0.198, "highest_NQR_line_MHz": 0.15}}}, "ground_state": {"method": "r²SCAN+rVV10", "program": "dft", "energy_above_hull_meV_per_atom": 259, "magnetic_order": "ferromagnetic", "kind_of_order_is_decided_in_this_method": false}, "notes_on_the_results": {"notes": ["By Löwdin's projections, N2's p orbital along the axis of Vzz holds 1.51 electrons, and the two across it 1.22 each on average; N3's p orbital along the axis of Vzz holds 1.16 electrons, and the two across it 1.45 each on average; N4's p orbital along the axis of Vzz holds 1.50 electrons, and the two across it 1.21 each on average. These counts move charge from anions to cations, so they compare only between sites with like neighbours, and to about 0.03 electron. In our tests such counts followed large changes of a gradient, but not always those of about 10%.", "Where the asymmetry is near 1, Vzz's sign and axis say little.", "The remaining notes are on the crystal's structure and ground state.", "The magnetic order is undecided, since the lowest states are too close to rank with confidence."]}, "run_times": {"this_property": ["r²SCAN+rVV10 single point with electric field gradients (78 atoms, 48 k-points, spin-polarised): 5.0 min on 16 vCPUs (Intel Xeon).", "r²SCAN+rVV10 single point (78 atoms, 48 k-points, spin-polarised): 5.3 min on 16 vCPUs (Intel Xeon).", "Together these used 2.7 vCPU-hours."]}}